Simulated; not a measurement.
{"subject": "A step of wet etching: the Si–N bond of Si(OH)₃–NHSi(CH₃)₃, attacked in water by HF₂⁻, with 3 further water molecules", "context": "The cluster is a free molecule that stands for one site of SiCN, with no lattice to hold it. The etchant is met in buffered and dilute HF. Clusters and etchants are crossed systematically, so this needn't be a workable etch, and one step's rate isn't a film's etch rate.", "cluster_smiles": "C[Si](C)(C)[NH:2][Si:1](O)(O)O", "etchant_smiles": "[F-:3].F", "numbered_atoms": "1 is the centre, 2 leaves it, and 3 or an atom like it attacks. Protons on N, O, S and halogens are free to move, so the names are of the starting forms.", "total_charge": -1, "method": {"search": "A learned potential (OrbMol-v2), with a correction for the solvent that we fitted to DFT, searched at random for the complexes, intermediates and saddles, with protons passing directly or by way of the other molecules. It kept only paths on which the named etchant breaks the named bond, though a water may bind the centre too, and which leave the cluster's other bonds whole. So an attack by another of the molecules, on another bond or on a capping group may be faster. Most of that search ran on a quicker network that we taught to copy the potential, which then refined the lowest. All structures are closed shells, so no path by way of radicals, or of the solid's own electrons and holes, was searched.", "structures_and_vibrations": "B3LYP-D4 in PySCF, in a C-PCM continuum of water with SMD's radii (but at least 2 Å for metals), then converged the lowest candidates, followed each saddle downhill to both its ends by relaxations in short steps, and gave the vibrations, by differences of its forces. Its basis is def2-SVP on H to F, and def2-TZVP on heavier atoms without the main groups' f functions, with diffuse functions on N, chalcogens and halogens. Every structure, vibration and energy here is from DFT or beyond. ", "energies": "Final energies are single points by PySCF, in the def2-TZVPD basis with density fitting, in SMD's continuum of water at 25 °C, with SMD18's radii for Br and I and at least 2 Å for each metal. Elements past Kr have def2's scalar-relativistic core potentials, and there is no other relativity, no spin–orbit coupling and no counterpoise correction. The second continuum is C-PCM, with 1.2 times the van der Waals radii (1.32 Å for H, and at least 2.4 Å for metals) and no surface tensions. The values in a vacuum are on the same structures. There most ions with two or more negative charges don't bind their last electrons, which only the basis holds in. CCSD(T) is a composite estimate of its basis limit in a vacuum, with ωB97M-V's solvation energy added: Hartree–Fock in quadruple zeta, MP2's correlation extrapolated from triple and quadruple zeta (both by PySCF), and Psi4's DLPNO-CCSD(T) less its local MP2 in triple zeta, with its normal cut-offs, but for a tight one on pairs and looser ones on triples. The bases are jun-cc-pV(n+d)Z for H, B to F and Al to Cl, cc-pwCVnZ for the d block, and aug-cc-pwCVnZ less its highest diffuse shell for the heavier p block, with core potentials from Cu on. The d block's outer cores and the heavier p block's d shells are correlated, and other cores are frozen. On 14 small reactions of ours, the local approximation was 0.014 eV (0.6% of their mean size) from canonical CCSD(T) on average, and at most 0.04 eV (3%), and bound every complex a little too weakly.", "charges_and_bond_orders": "Charges, Wiberg's bond orders (both in intrinsic atomic orbitals) and frontier levels are ωB97M-V's in SMD. Atoms are numbered by their lines in that point's own structure, and angles are in degrees.", "free_energies": "A free energy adds to each method's energy the zero-point and thermal terms of a rigid rotor and harmonic oscillator, with Grimme's free-rotor entropy for soft modes, at 1 mol/L. Each state is the lowest arrangement that was found for it, with no symmetry number or entropy of conformers, so values are for one bond. Changes of conformer and of hydrogen bonds, the moves of protons away from an intermediate's centre or within the reactants' and products' complexes, and a metal's uptake of water are all taken to be fast.", "barriers_and_rates": "The barrier is the largest rise in free energy along the path, from the separate reactants, their complex, or any intermediate that is reached before that rise's top. B3LYP-D4, with estimated thermal terms, judges which minima off the path are so reached. But where such a minimum seemed deep enough to raise the barrier, and its way in lay within about 30 kJ/mol of that top, ωB97M-V at 25 °C settles it for all methods. Every method's barrier is along the path that is lowest by ωB97M-V, which needn't be its own lowest. Rates are Eyring's, with no tunnelling or recrossing. The continuum is that of pure water at 25 °C at every temperature, which is a rough stand-in for a hot or concentrated bath, and its own entropy is counted in the energy. Bringing molecules together costs a gas's entropy here, so a barrier from the separate reactants probably grows too fast with temperature, by roughly 15 kJ/mol in 100 K, and these rates give no reliable activation energy."}, "known_errors": "These calculations missed their check against measurements, in every method. On 31 measured rates of molecules in water, ωB97M-V's barriers are 13 kJ/mol (17%) off on average, which is over a hundredfold in rate. It orders 49 of 53 clearly different pairs of molecules' rates rightly, but its differences are about as far off as the measured ones are large. Against 19 etch rates of Si, Ge and their compounds, each taken as one site's barrier, it's 27 kJ/mol (30%) off, and orders only 16 of 21 clear pairs rightly, so it doesn't predict selectivities. Its 22 activation energies are 30 kJ/mol (51%) too low on average. No molecule tested an oxidation, fluoride's attack on Si, or any bond of Si or Ge but Si–O, and nothing tested HfO₂, ZrO₂, a low-k film or any III–V compound but AlN. For Si–N bonds, ωB97M-V's barriers are 38 kJ/mol (40%) too low on average against six etch rates of silicon nitride, and they wrongly make it faster than silica in dilute HF. In our own tests, three new searches in place of the one, with an earlier and less thorough way of following them up, moved 102 barriers by 4 kJ/mol (6%) on average, 13 of them by over 10, and by at most 26. Converging and vibrating the structures again in a triple-zeta basis on every atom moved 21 smaller cases' barriers by 1.2 kJ/mol (1.4%) on average, and by at most 4. The forces leave out the grid's response. Adding it, on a finer grid, moved 34 structures' free energies by 0.3 kJ/mol on average (0.4% of a typical barrier), and by at most 3.", "separate_reactants": {"about": "The zero of every level is the cluster alone at 1 mol/L, and the etchant together with its waters at 1 mol/L, each in the continuum. The etchant's waters are arranged as in a further search, for forms with fewer hydrogen bonds, whose softer vibrations lower the free energy. ", "cluster": {"centre": "Si6", "centre's_charge": 1.9, "centre's_neighbours": [{"atoms": "Si6–N5", "group": "NH(Si), which leaves", "length_ang": 1.694, "bond_order": 0.82, "charge": -1.2, "hydrogen_bonds_accepted": 0}, {"atoms": "Si6–O7", "group": "OH", "length_ang": 1.649, "bond_order": 0.74, "charge": -0.92, "hydrogen_bonds_accepted": 0, "angle_from_the_leaving_atom": 105}, {"atoms": "Si6–O8", "group": "OH", "length_ang": 1.648, "bond_order": 0.73, "charge": -0.92, "hydrogen_bonds_accepted": 0, "angle_from_the_leaving_atom": 115}, {"atoms": "Si6–O9", "group": "OH", "length_ang": 1.648, "bond_order": 0.73, "charge": -0.92, "hydrogen_bonds_accepted": 0, "angle_from_the_leaving_atom": 115}], "highest_filled_eV": -9.479, "lowest_empty_eV": 0.678}, "etchant_with_its_waters": {"molecules": "HF₂⁻ + 3 H₂O", "highest_filled_eV": -11.33, "imaginary_modes_counted_as_real_per_cm": ["52i"]}}, "mechanism": "associative: the centre takes a new group, and the bond breaks afterwards", "lowest_path_found": [{"point": "the reactants' complex", "molecules": "Si₂C₃H₁₄NO₃⁺ + 2 F⁻ + 3 H₂O", "free_energy_at_25_C_kJ_per_mol": {"ωB97M-V": 29.3, "PBE0-D3(BJ)": 17.4, "r²SCAN-D4": 11.0, "LC-ωPBE-D3(BJ)": 26.2, "ωB97M-V in C-PCM": 28.4}, "energy_without_thermal_terms_by_ωB97M-V_kJ_per_mol": -57.4, "centre": "Si6", "centre's_charge": 1.9, "centre's_neighbours": [{"atoms": "Si6–N5", "group": "NH₂(Si), which leaves", "length_ang": 1.823, "bond_order": 0.55, "charge": -0.98, "hydrogen_bonds_accepted": 0}, {"atoms": "Si6–O7", "group": "OH", "length_ang": 1.624, "bond_order": 0.8, "charge": -0.95, "hydrogen_bonds_accepted": 0, "angle_from_the_leaving_atom": 105}, {"atoms": "Si6–O8", "group": "OH", "length_ang": 1.625, "bond_order": 0.78, "charge": -0.94, "hydrogen_bonds_accepted": 0, "angle_from_the_leaving_atom": 107}, {"atoms": "Si6–O9", "group": "OH", "length_ang": 1.601, "bond_order": 0.86, "charge": -0.96, "hydrogen_bonds_accepted": 0, "angle_from_the_leaving_atom": 108}]}, {"point": "saddle 1", "what": "Between the two ends of its descents, Si6–F10 forms.", "unstable_mode_per_cm": "189i", "that_mode_mostly_changes": ["Si6–F10"], "free_energy_at_25_C_kJ_per_mol": {"ωB97M-V": 54.4, "PBE0-D3(BJ)": 55.7, "r²SCAN-D4": 44.5, "LC-ωPBE-D3(BJ)": 58.0, "ωB97M-V in C-PCM": 59.8}, "energy_without_thermal_terms_by_ωB97M-V_kJ_per_mol": -40.4, "centre": "Si6", "centre's_charge": 1.89, "centre's_neighbours": [{"atoms": "Si6–N5", "group": "NH₂(Si), which leaves", "length_ang": 1.817, "bond_order": 0.56, "charge": -0.96, "hydrogen_bonds_accepted": 0}, {"atoms": "Si6–O7", "group": "OH", "length_ang": 1.647, "bond_order": 0.73, "charge": -0.95, "hydrogen_bonds_accepted": 0, "angle_from_the_leaving_atom": 102}, {"atoms": "Si6–O8", "group": "OH", "length_ang": 1.646, "bond_order": 0.76, "charge": -0.91, "hydrogen_bonds_accepted": 0, "angle_from_the_leaving_atom": 112}, {"atoms": "Si6–O9", "group": "OH", "length_ang": 1.641, "bond_order": 0.76, "charge": -0.9, "hydrogen_bonds_accepted": 0, "angle_from_the_leaving_atom": 115}, {"atoms": "Si6–F10", "group": "F", "length_ang": 2.263, "bond_order": 0.2, "charge": -0.72, "hydrogen_bonds_accepted": 1, "angle_from_the_leaving_atom": 80}]}, {"point": "intermediate 1", "what": "an adduct", "molecules": "Si₂C₃H₁₄NO₃F + F⁻ + 3 H₂O", "free_energy_at_25_C_kJ_per_mol": {"ωB97M-V": 3.3, "PBE0-D3(BJ)": 8.7, "r²SCAN-D4": -3.4, "LC-ωPBE-D3(BJ)": 9.0, "ωB97M-V in C-PCM": 11.6}, "energy_without_thermal_terms_by_ωB97M-V_kJ_per_mol": -94.1, "centre": "Si6", "centre's_charge": 1.89, "centre's_neighbours": [{"atoms": "Si6–N5", "group": "NH₂(Si), which leaves", "length_ang": 1.972, "bond_order": 0.43, "charge": -0.93, "hydrogen_bonds_accepted": 0}, {"atoms": "Si6–O7", "group": "OH", "length_ang": 1.654, "bond_order": 0.74, "charge": -0.94, "hydrogen_bonds_accepted": 0, "angle_from_the_leaving_atom": 93}, {"atoms": "Si6–O8", "group": "OH", "length_ang": 1.672, "bond_order": 0.7, "charge": -0.92, "hydrogen_bonds_accepted": 0, "angle_from_the_leaving_atom": 87}, {"atoms": "Si6–O9", "group": "OH", "length_ang": 1.686, "bond_order": 0.67, "charge": -0.9, "hydrogen_bonds_accepted": 1, "angle_from_the_leaving_atom": 87}, {"atoms": "Si6–F10", "group": "F", "length_ang": 1.721, "bond_order": 0.5, "charge": -0.65, "hydrogen_bonds_accepted": 0, "angle_from_the_leaving_atom": 177}]}, {"point": "saddle 2", "what": "Between the two ends of its descents, Si6–N5 breaks.", "unstable_mode_per_cm": "134i", "that_mode_mostly_changes": ["N5–Si6"], "free_energy_at_25_C_kJ_per_mol": {"ωB97M-V": 12.7, "PBE0-D3(BJ)": 16.6, "r²SCAN-D4": 4.2, "LC-ωPBE-D3(BJ)": 20.7, "ωB97M-V in C-PCM": 21.1}, "energy_without_thermal_terms_by_ωB97M-V_kJ_per_mol": -78.8, "centre": "Si6", "centre's_charge": 1.92, "centre's_neighbours": [{"atoms": "Si6–N5", "group": "NH₂(Si), which leaves", "length_ang": 2.356, "bond_order": 0.24, "charge": -0.95, "hydrogen_bonds_accepted": 0}, {"atoms": "Si6–O7", "group": "OH", "length_ang": 1.66, "bond_order": 0.72, "charge": -0.91, "hydrogen_bonds_accepted": 0, "angle_from_the_leaving_atom": 85}, {"atoms": "Si6–O8", "group": "OH", "length_ang": 1.635, "bond_order": 0.77, "charge": -0.96, "hydrogen_bonds_accepted": 0, "angle_from_the_leaving_atom": 85}, {"atoms": "Si6–O9", "group": "OH", "length_ang": 1.641, "bond_order": 0.75, "charge": -0.94, "hydrogen_bonds_accepted": 0, "angle_from_the_leaving_atom": 86}, {"atoms": "Si6–F10", "group": "F", "length_ang": 1.666, "bond_order": 0.53, "charge": -0.64, "hydrogen_bonds_accepted": 0, "angle_from_the_leaving_atom": 177}]}, {"point": "the products' complex", "molecules": "SiC₃H₁₂N⁺ + SiH₂O₃F⁻ + F⁻ + 3 H₂O", "free_energy_at_25_C_kJ_per_mol": {"ωB97M-V": -15.4, "PBE0-D3(BJ)": -22.3, "r²SCAN-D4": -33.2, "LC-ωPBE-D3(BJ)": -13.0, "ωB97M-V in C-PCM": -9.7}, "energy_without_thermal_terms_by_ωB97M-V_kJ_per_mol": -102.5, "centre": "Si6", "centre's_charge": 1.93, "centre's_neighbours": [{"atoms": "Si6–N5", "group": "NH₃(Si), which leaves", "length_ang": 3.659, "bond_order": 0, "charge": -0.8, "hydrogen_bonds_accepted": 0}, {"atoms": "Si6–O7", "group": "OH", "length_ang": 1.655, "bond_order": 0.71, "charge": -0.93, "hydrogen_bonds_accepted": 0}, {"atoms": "Si6–O8", "group": "O", "length_ang": 1.584, "bond_order": 0.94, "charge": -1.06, "hydrogen_bonds_accepted": 3}, {"atoms": "Si6–O9", "group": "OH", "length_ang": 1.627, "bond_order": 0.77, "charge": -0.97, "hydrogen_bonds_accepted": 0}, {"atoms": "Si6–F11", "group": "F", "length_ang": 1.634, "bond_order": 0.58, "charge": -0.61, "hydrogen_bonds_accepted": 0}]}], "barrier": {"at_25_C_kJ_per_mol": {"ωB97M-V": 54.4, "PBE0-D3(BJ)": 55.7, "r²SCAN-D4": 44.5, "LC-ωPBE-D3(BJ)": 58.0, "ωB97M-V in C-PCM": 59.8}, "range_over_the_methods_kJ_per_mol": 15.3, "that_range_as_percent_of_ωB97M-V's_barrier": 28, "by_ωB97M-V_it_runs": "from the separate reactants to saddle 1", "its_parts_by_ωB97M-V_kJ_per_mol": {"energy_in_a_vacuum": -59.2, "the_continuum": 18.9, "zero_point_energy": 26.1, "thermal_enthalpy": -9.2, "minus_T_times_entropy": 77.9}, "the_same_rise_by_the_structures'_B3LYP-D4_kJ_per_mol": 56.2}, "rates": [{"celsius": 25, "barrier_by_ωB97M-V_kJ_per_mol": 54.4, "log10_of_the_rate_per_second_with_1_mol_per_L_of_etchant": {"ωB97M-V": 3.3, "PBE0-D3(BJ)": 3.0, "r²SCAN-D4": 5.0, "LC-ωPBE-D3(BJ)": 2.6, "ωB97M-V in C-PCM": 2.3}, "log10_of_the_dilute_rate_constant_from_the_separate_reactants_by_ωB97M-V_L_per_mol_s": 3.3}, {"celsius": 80, "barrier_by_ωB97M-V_kJ_per_mol": 68.0, "log10_of_the_rate_per_second_with_1_mol_per_L_of_etchant": {"ωB97M-V": 2.8, "PBE0-D3(BJ)": 2.6, "r²SCAN-D4": 4.3, "LC-ωPBE-D3(BJ)": 2.3, "ωB97M-V in C-PCM": 2.0}}], "net_reaction": {"about": "That bond's reaction with the neutral reagent, between separate molecules in the continuum with no explicit water, each at 1 mol/L but for water, which is pure. Against eight measured equilibria, ωB97M-V's net reactions are 28 kJ/mol (109%) too favourable for the four in which HF replaces a borate's OH, and 6 (47%) off on average for the rest. Against the NBS tables (Wagman et al., J. Phys. Chem. Ref. Data 11, Suppl. 2, 1982), ωB97M-V in SMD hydrates a lone HF 14 kJ/mol (43%) too weakly, and a water 4 kJ/mol (16%) too strongly, which by itself makes the side with HF too high.", "smiles": "C[Si](C)(C)N[Si](O)(O)O + F >> C[Si](C)(C)N + O[Si](O)(O)F", "free_energy_at_25_C_kJ_per_mol": {"ωB97M-V": -69.4, "PBE0-D3(BJ)": -65.0, "r²SCAN-D4": -74.5, "LC-ωPBE-D3(BJ)": -62.8, "CCSD(T)": -70.8, "ωB97M-V in C-PCM": -73.1}, "energy_without_thermal_terms_by_ωB97M-V_kJ_per_mol": -57.2}, "other_saddles_or_held_points": {"about": "These are the structures' own B3LYP-D4 energies, with no thermal terms, above the reactants' complex. None is on the paths above.", "list": [{"between": ["intermediate 1", "an adduct"], "is_a_saddle": true, "energy_kJ_per_mol": 63.2, "changing_bonds_ang": ["N–H 1.39", "F–H 1.33", "O–H 1.07", "O–H 1.15"]}, {"between": ["the reactants' complex", "an adduct"], "is_a_saddle": true, "energy_kJ_per_mol": 66.6, "changing_bonds_ang": ["Si–F 2.11"]}]}, "starts_in_the_search": 9431, "series": ["Si(OH)₃ bound to N, in which what changes is the group that leaves", "Si(OH)₃–NHSi(CH₃)₃ with each etchant"], "structures_ang": {"the separate cluster": ["C 1.426 1.243 0.426", "Si 0.857 -0.470 -0.054", "C 1.363 -1.723 1.239", "C 1.576 -0.962 -1.709", "N -0.893 -0.446 -0.171", "Si -2.024 0.796 0.048", "O -3.482 0.090 -0.260", "O -2.001 1.513 1.532", "O -1.778 2.128 -0.890", "H 2.525 1.259 0.508", "H 1.133 1.993 -0.325", "H 1.011 1.551 1.399", "H 0.973 -2.724 0.988", "H 2.461 -1.797 1.310", "H 0.973 -1.445 2.232", "H 2.676 -1.025 -1.660", "H 1.308 -0.231 -2.490", "H 1.195 -1.949 -2.024", "H -1.311 -1.348 -0.408", "H -4.280 0.628 -0.155", "H -2.039 0.931 2.305", "H -1.669 1.986 -1.842"], "the reactants' complex": ["C -1.970 -1.500 -0.243", "Si -1.020 -0.609 1.080", "C -0.291 -1.787 2.319", "C -1.964 0.774 1.880", "N 0.442 0.153 0.255", "Si 0.296 1.625 -0.812", "O 1.636 1.623 -1.730", "O -1.077 1.472 -1.668", "O 0.171 2.918 0.123", "F 1.735 -0.328 -3.343", "F 1.735 3.388 1.929", "O 2.301 0.915 2.275", "O 1.670 -1.927 -1.291", "O -0.842 -0.343 -3.620", "H -1.317 -2.196 -0.794", "H -2.779 -2.089 0.221", "H -2.421 -0.801 -0.963", "H 0.351 -2.534 1.823", "H -1.097 -2.326 2.843", "H 0.313 -1.256 3.071", "H -1.318 1.345 2.565", "H -2.380 1.468 1.134", "H -2.800 0.358 2.465", "H 0.907 -0.611 -0.295", "H 1.737 0.874 -2.404", "H -1.079 0.805 -2.411", "H 0.846 3.133 0.890", "H 1.146 0.384 1.002", "H 3.212 0.764 1.985", "H 2.154 1.905 2.187", "H 1.724 -1.397 -2.134", "H 0.987 -2.595 -1.455", "H 0.155 -0.410 -3.588", "H -1.165 -1.197 -3.294"], "saddle 1": ["C 1.822 1.715 -1.377", "Si 0.890 1.423 0.200", "C -0.424 2.701 0.505", "C 1.986 1.197 1.681", "N -0.051 -0.148 -0.004", "Si 0.758 -1.694 -0.513", "O 0.910 -1.466 -2.138", "O -0.276 -2.971 -0.438", "O 2.351 -1.795 -0.133", "F 0.662 -2.039 1.721", "F -2.216 0.221 -1.494", "O -1.466 -0.989 2.694", "O -1.430 -1.153 -3.494", "O -3.472 -0.615 0.697", "H 2.598 0.952 -1.540", "H 2.314 2.700 -1.328", "H 1.143 1.714 -2.244", "H -1.091 2.810 -0.365", "H 0.044 3.679 0.704", "H -1.037 2.432 1.381", "H 2.732 0.404 1.520", "H 2.521 2.138 1.888", "H 1.391 0.940 2.573", "H -0.528 -0.315 0.894", "H 0.079 -1.411 -2.673", "H -0.445 -3.238 0.480", "H 2.467 -1.931 0.822", "H -0.856 0.038 -0.676", "H -0.613 -1.447 2.442", "H -1.204 -0.242 3.254", "H -1.831 -0.622 -2.740", "H -1.949 -1.969 -3.539", "H -2.761 -0.718 1.363", "H -3.017 -0.305 -0.125"], "intermediate 1": ["C -0.442 -0.258 -2.656", "Si 0.221 -1.131 -1.153", "C 1.834 -2.002 -1.480", "C -1.040 -2.344 -0.509", "N 0.534 0.069 0.194", "Si 1.091 1.929 -0.154", "O -0.433 2.390 -0.600", "O 2.182 1.298 -1.252", "O 1.529 2.000 1.473", "F 1.674 3.526 -0.427", "F -1.728 -0.119 2.043", "O -2.738 0.993 -0.043", "O -0.662 1.946 3.280", "O -0.158 -1.921 3.114", "H -0.641 -1.012 -3.435", "H -1.389 0.258 -2.436", "H 0.272 0.474 -3.059", "H 1.671 -2.815 -2.206", "H 2.596 -1.322 -1.887", "H 2.228 -2.453 -0.554", "H -2.000 -1.852 -0.290", "H -1.220 -3.120 -1.271", "H -0.689 -2.843 0.408", "H -0.280 0.076 0.836", "H -1.218 1.819 -0.433", "H 2.728 1.972 -1.680", "H 1.966 2.834 1.703", "H 0.403 -2.227 2.387", "H -2.444 0.548 0.802", "H -3.377 1.667 0.231", "H 0.138 2.029 2.720", "H -1.127 1.174 2.869", "H 1.283 -0.327 0.772", "H -0.765 -1.256 2.694"], "saddle 2": ["C -1.949 -1.210 1.093", "Si -0.245 -0.535 1.450", "C 0.993 -1.913 1.649", "C -0.266 0.557 2.965", "N 0.231 0.521 0.084", "Si 2.419 0.975 -0.663", "O 2.694 1.445 0.905", "O 1.705 2.023 -1.694", "O 2.495 -0.615 -1.065", "F 3.987 1.319 -1.108", "F -0.737 1.962 -2.437", "O -1.531 -0.440 -2.905", "O -2.487 2.539 -0.577", "O 0.374 -2.111 -1.923", "H -1.947 -1.806 0.166", "H -2.676 -0.390 0.970", "H -2.298 -1.858 1.915", "H 2.004 -1.518 1.831", "H 0.709 -2.538 2.512", "H 1.030 -2.559 0.759", "H -0.607 -0.024 3.838", "H -0.956 1.406 2.833", "H 0.731 0.959 3.211", "H -0.173 1.452 0.218", "H 1.935 1.488 1.498", "H 0.733 1.979 -1.937", "H 1.680 -1.122 -1.298", "H -0.197 0.192 -0.784", "H -1.244 0.508 -2.748", "H -2.346 -0.545 -2.392", "H -1.819 2.318 -1.280", "H -2.626 1.706 -0.103", "H -0.329 -1.530 -2.316", "H 0.712 -2.635 -2.664"], "the products' complex": ["C -1.957 -0.284 -1.498", "Si -1.587 -1.392 -0.056", "C -3.010 -1.558 1.125", "C -0.858 -3.026 -0.551", "N -0.271 -0.526 0.881", "Si 1.183 2.209 -1.066", "O 2.354 3.335 -0.747", "O 1.596 0.726 -0.693", "O -0.189 2.788 -0.412", "F -0.908 1.882 1.834", "F 0.918 2.326 -2.674", "O 3.123 0.377 1.444", "O 1.429 1.922 3.110", "O 1.788 -1.131 -2.592", "H -1.077 -0.181 -2.153", "H -2.780 -0.710 -2.095", "H -2.261 0.720 -1.162", "H -3.851 -2.076 0.635", "H -3.365 -0.570 1.459", "H -2.722 -2.143 2.013", "H -0.588 -3.623 0.336", "H 0.045 -2.884 -1.165", "H -1.588 -3.603 -1.142", "H 0.163 -1.111 1.604", "H 0.559 1.916 2.639", "H 0.500 -0.169 0.251", "H -0.485 2.451 0.494", "H -0.619 0.351 1.356", "H 3.972 0.819 1.298", "H 2.607 0.514 0.596", "H 3.268 3.089 -0.954", "H 2.029 1.390 2.544", "H 0.876 -1.401 -2.774", "H 1.704 -0.428 -1.887"]}, "run_times": ["search by a learned potential (OrbMol-v2) plus a model of solvation (34 atoms): 792 s on 32 vCPUs (AMD EPYC).", "convergence of saddles, with the descents to their ends, by B3LYP-D4 in C-PCM water, in PySCF, 4 runs (34 atoms): 905 to 1,382 s each on 16 vCPUs (AMD EPYC).", "relaxation of the lowest candidates by B3LYP-D4 in C-PCM water, in PySCF, 3 runs (34 atoms): 659 to 754 s each on 16 vCPUs (AMD EPYC).", "vibrations by B3LYP-D4 in C-PCM water, in PySCF, 5 runs (34 atoms): 837 to 1,208 s each on 32 vCPUs (AMD EPYC).", "def2-TZVPD single points in PySCF, in four functionals in SMD water, and in ωB97M-V also in C-PCM and a vacuum, 7 runs (34 atoms): 854 to 1,071 s each on 8 vCPUs (AMD EPYC, Intel Xeon).", "search by a learned potential (OrbMol-v2) plus a model of solvation, 3 runs (12 to 22 atoms): 29 to 333 s each on 16 vCPUs (AMD EPYC, Intel Xeon).", "relaxation of the lowest candidates by B3LYP-D4 in C-PCM water, in PySCF (22 atoms): 282 s on 8 vCPUs (AMD EPYC).", "vibrations by B3LYP-D4 in C-PCM water, in PySCF (22 atoms): 285 s on 16 vCPUs (AMD EPYC).", "relaxation of the lowest candidates by B3LYP-D4 in C-PCM water, in PySCF, 4 runs (2 to 16 atoms): 12 to 105 s each on 4 vCPUs (AMD EPYC).", "vibrations by B3LYP-D4 in C-PCM water, in PySCF, 4 runs (2 to 16 atoms): 7 to 258 s each on 4 vCPUs (AMD EPYC).", "search by a learned potential (OrbMol-v2) plus a model of solvation, 2 runs (2 to 8 atoms): 11 to 142 s each on 4 vCPUs (AMD EPYC).", "def2-TZVPD single points in PySCF, in four functionals in SMD water, and in ωB97M-V also in C-PCM and a vacuum, 5 runs (2 to 22 atoms): 11 to 578 s each on 4 vCPUs (AMD EPYC, Intel Xeon)."]}